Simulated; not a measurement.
{"formula": "Li3CrH2O2", "space_group": "Cmmm", "property": "orbital make-up of the electronic states", "method": {"name": "r²SCAN, with Löwdin's projections of the states", "program": "our DFT code", "known_error": "In our tests on 61 crystals, our DFT code and VASP agreed within 0.05 eV on a centre and 1 point on a share nine times in ten, but another choice of orbitals often changes a share by 10 to 60% of itself, and typically moves a centre by 0.1 eV, or by 0.3 for an early metal's d and 0.7 for a metal's p."}, "notes": ["Our DFT code projects the states on free atoms' orbitals, made orthogonal by Löwdin's method, and our own script averages over energy, so counts and shares are approximate.", "A shell's centre is the mean energy of the middle 80% of its filled states, over all its element's atoms, and its marks are the means around their 10% and 90% points. Its count includes its share of the bonds, so a formally empty shell has one too.", "What a shell has below the lowest energy that is counted, as in the 2s bands of N, O and F, is left out, so its count can be short.", "Energies are from the valence-band top, and states are counted down to −12 eV. A shell may have gaps between its marks, so its centre is a mean and needn't be a level. Weight in a distant band can pull a mark far out, and the centre too.", "The shares of the highest filled and the lowest empty state are means over any states that are degenerate with them. Those within 0.3 eV can differ, since a flatter band nearby can outweigh that state.", "The rest of the states lies in shells that aren't named, such as most elements' outer s, or in no orbital, as between the atoms. Most metals' empty p shells aren't projected on, so their neighbours' counts and shares take in part of that weight.", "The remaining notes are on the crystal's structure and ground state.", "r²SCAN can choose the wrong magnetic order, or give one to a crystal that really has none."], "caution": "The crystal's structure or ground state is in some doubt; see the notes after the results.", "values": {"filled_shells": {"Cr 3d": {"electrons_per_atom": 4.4, "centre_eV": -2.28, "lower_mark_eV": -4.9, "upper_mark_eV": -0.3}, "O 2p": {"electrons_per_atom": 5.2, "centre_eV": -3.68, "lower_mark_eV": -5.3, "upper_mark_eV": -1.6}, "H 1s": {"electrons_per_atom": 1.4, "centre_eV": -3.87, "lower_mark_eV": -5.8, "upper_mark_eV": -2.0}}, "shares_within_0.3_eV_of_the_valence_band_top_percent": {"Cr 3d": 69, "O 2p": 27, "the rest": 4}, "shares_within_0.3_eV_of_the_conduction_band_bottom_percent": {"Cr 3d": 59, "H 1s": 16, "O 2p": 7, "the rest": 19}, "shares_of_the_highest_filled_state_percent": {"Cr 3d": 67, "O 2p": 30, "the rest": 3}, "shares_of_the_lowest_empty_state_percent": {"Cr 3d": 65, "H 1s": 12, "O 2p": 1, "the rest": 22}}, "structure": {"cell": {"a": 5.75, "b": 7.812, "c": 2.848}, "sites": [["Li", "2a", 0, 0, 0], ["Li", "4f", 0.25, 0.25, 0.5], ["Cr", "2b", 0.5, 0, 0], ["O", "4h", 0.2603, 0, 0.5], ["H", "4i", 0, 0.2717, 0]], "relaxed_in": "r²SCAN", "starting_structure": "a calculated one, made by putting other elements into a structure from the Materials Project or the Crystallography Open Database and relaxing it with the learned potential PET-OMat"}, "ground_state": {"method": "r²SCAN", "program": "our DFT code", "energy_above_hull_meV_per_atom": 0, "magnetic_order": "antiferromagnetic"}, "notes_on_the_results": {"notes": ["The remaining notes are on the crystal's structure and ground state.", "Without a U, the gap in r²SCAN of a compound with moments on an open d shell can be several times too narrow."]}, "run_times": {"this_property": ["Our DFT code, r²SCAN single point with density of states (16 atoms, 6×6×6 k-mesh, 14×14×14 k-mesh for the density of states, spin-polarised): 45 s on 16 vCPUs (Intel Xeon)."]}}